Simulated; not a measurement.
{"formula": "LiVO2", "space_group": "R-3m", "property": "relaxed structure and ground state", "method": {"name": "optB86b-vdW", "program": "VASP 6.6.1", "in_general": "The crystal is relaxed with density functional theory in VASP, a plane-wave PAW code, using optB86b-vdW, a nonlocal van der Waals functional, with spin. DFT starts from a learned potential's guess (PET-MAD or PET-OMat) where that lies near the starting structure, and from the starting structure too where the guess goes far. A few collinear magnetic orders are tried wherever a moment survives, and the relaxation keeps the starting symmetry unless such an order lowers it. All this is at 0 K, for perfectly ordered crystals, without zero-point energy, spin–orbit coupling or a Hubbard U. VASP gives the energies, forces and stresses, and our own optimiser moves the atoms and the cell, with the stress corrected for the finite cutoff.", "caveats": ["This functional's exchange is a GGA's, which makes a magnetic insulator's gap far too narrow, or closes it. In our test rev-vdW-DF2 gave NiCl₂ 1.0 eV, where HSE06 gave 4.2.", "The ground state's runs didn't search the filling of the open d or f shell, so a state of lower energy, perhaps with a gap, may have been missed."]}, "notes": ["This functional's exchange is a GGA's, which makes a magnetic insulator's gap far too narrow, or closes it. In our test rev-vdW-DF2 gave NiCl₂ 1.0 eV, where HSE06 gave 4.2."], "structure": {"cell": {"a": 2.838, "c": 14.774}, "sites": [["Li", "3a", 0, 0, 0], ["V", "3b", 0, 0, 0.5], ["O", "6c", 0, 0, 0.246]], "relaxed_in": "optB86b-vdW", "starting_structure": "a calculated one from the Materials Project", "before_relaxation": {"space_group": "R-3m", "cell": {"a": 2.888, "c": 14.577}, "sites": [["Li", "3a", 0, 0, 0], ["V", "3b", 0, 0, 0.5], ["O", "6c", 0, 0, 0.2451]]}}, "values": {"volume_Å3_per_atom": 8.58, "density_g_per_cm3": 4.35, "formation_energy_eV_per_atom": -2.423, "band_gap_eV": 0.0, "magnetic_order": "antiferromagnetic", "net_spin_moment_μB_per_formula_unit": 0.0, "largest_atomic_spin_moment_μB": 1.17}, "notes_on_the_results": {"notes": ["Relaxed LiVO₂: space group R-3m, 4 atoms in the primitive cell, 8.58 Å³ per atom, 4.35 g/cm³", "Neighbours: Li has 6 O at 2.09 Å [LiO₆ octahedron, angles 86 to 94°]. V has 6 O at 2.01 Å [VO₆ octahedron]. O has 3 V at 2.01 Å and 3 Li at 2.09 Å. The shortest Li–Li distance is 2.84 Å, V–V 2.84 Å and Li–V 2.96 Å.", "Formation energy: −2.423 eV per atom, from bcc Li (space group Im-3m), bcc V (space group Im-3m) and O₂ molecules.", "Magnetism: antiferromagnetic, with no net moment. Spins are opposed in 2/3 of the V–V pairs at 2.84 Å. The spins form (110) layers 1.4 Å apart, two up and two down. The moments within atomic spheres, whose radii are about 0.4 of each atom's shortest bond and so grow with it, are V ±1.17 μB.", "This is the lowest state found from 12 collinear starts. On one structure close to the final one, rougher runs with fewer k-points give the states these energies in meV per V, by the share of V–V pairs that are opposed: this order (2/3 at 2.84 Å, 1/3 at 4.91 Å and 1/3 at 5.19 Å), −84; 2/3 at 2.84 Å, 2/3 at 4.91 Å and 1/3 at 5.19 Å, −80; 2/3 at 2.84 Å, 2/3 at 4.91 Å and 2/3 at 5.19 Å, −80; none at 2.84 Å, none at 4.91 Å and all at 5.19 Å (0.9 μB on V), −1.2; parallel (0.9 μB on V), 0. With each relaxed and with the full k-points, this state lies 79 meV per V below the state without moments.", "This order strains the crystal by up to 1.1% and shifts atoms by up to 0.05 Å, which is averaged out in the structure above. Before that averaging, V has 6 O (2 at 1.98, 2 at 2.02 and 2 at 2.05 Å).", "Band gap (optB86b-vdW): none, so it is a metal. The density of states at the Fermi level, averaged over about 0.1 eV, is 0.35 per eV per atom."]}, "run_times": {"this_calculation": ["VASP, optB86b-vdW single point, 17 runs: from 16 s (4 atoms, 400 k-points, light settings) to 17 min (8 atoms, 2,400 k-points, spin-polarised) on 16 vCPUs, summing to 48 min.", "VASP, optB86b-vdW single point, 4 runs (16 atoms, spin-polarised): from 1.7 min (128 k-points, light settings) to 12 min (1,200 k-points) on 32 vCPUs, summing to 21 min.", "The learned potential PET-OMat, finite-difference Hessian to precondition DFT's relaxation, 14 runs: from 9 s (4 atoms) to 16 s (16 atoms) on 4 vCPUs (AMD EPYC), summing to 2.9 min.", "VASP, optB86b-vdW relaxation, 11 runs (spin-polarised): from 1.7 min (4 atoms, 578 k-points, 4 steps) to 35 min (8 atoms, 2,400 k-points, 3 steps) on 16 vCPUs, summing to 1.7 h.", "VASP, optB86b-vdW relaxation, 3 runs (16 atoms, spin-polarised): from 8.8 min (144 k-points, 5 steps) to 39 min (1,200 k-points, 3 steps) on 32 vCPUs, summing to 60 min.", "VASP, optB86b-vdW single point with band energies (16 atoms, 360 k-points, bands at 282 k-points, spin-polarised): 10 min on 32 vCPUs (AMD EPYC).", "Together these used 88 vCPU-hours."]}}